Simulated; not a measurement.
{"formula": "Li6Ir2Ga", "space_group": "R-3m", "property": "Mössbauer parameters", "of": {"nucleus": "193Ir"}, "method": {"name": "r²SCAN", "program": "dft", "known_error": "These runs use's own PAW data, which differ from the ground state's."}, "notes": ["Spin–orbit coupling is left out, which can move the gradients at and beside Ir. In our tests it moved some heavy elements' by next to nothing, and Bi's in Bi₂Se₃ by over half."], "structure": {"cell": {"a": 7.518, "c": 7.425}, "sites": [["Li", "18f", 0.3279, 0, 0], ["Ir", "6c", 0, 0, 0.1703], ["Ga", "3b", 0, 0, 0.5]], "relaxed_in": "r²SCAN", "starting_structure": "a calculated one from the Alexandria database"}, "values": {"sites": {"Ir": {"isomer_shift_mm_per_s": 1.27, "quadrupole_splitting_mm_per_s": -1.1, "Vzz_1e21_V_per_m2": -7.16, "asymmetry": 0, "Vzz_axis": "along c (along its bonds to Ga and Ir)"}}}, "ground_state": {"method": "r²SCAN", "program": "dft", "energy_above_hull_meV_per_atom": 41, "magnetic_order": "none"}, "notes_on_the_results": {"notes": ["The parameters are for atoms at rest. Velocities are for the γ ray of 73 keV. The splitting has the sign of eQVzz, for the ground level's tabulated quadrupole moment Q of +751 mb (Stone, IAEA, INDC(NDS)-0833, 2021).", "At Ir, a coarser mesh of k-points changes the quadrupole splitting by 0.13 mm/s.", "By Löwdin's projections in the DFT code, Ir's d orbitals hold 8.46 electrons, and dxy + dx²−y² − (dxz + dyz)/2 − dz² is +0.46, with z along the axis of Vzz. These counts move charge from anions to cations, so they compare only between sites with like neighbours, and to about 0.03 electron. A positive imbalance makes Vzz more positive, but uneven p orbitals, which aren't counted, often outweigh it.", "The isomer shift is against Ir metal, from the density at the nucleus by a straight line that is fitted to the measured shifts of 7 sites. So few sites make the known error itself unsure, and five of them are complex ions, which we calculated in salts of our own choice."]}, "run_times": {"this_property": ["r²SCAN single point with electric field gradients (9 atoms, 3,993 k-points): 46 s on 4 vCPUs (Intel Xeon).", "r²SCAN single point with electric field gradients on a coarser k-mesh as a check (9 atoms, 2,000 k-points): 14 s on 4 vCPUs (Intel Xeon).", "r²SCAN single point (9 atoms, 10×10×10 k-mesh): 17 s on 4 vCPUs (Intel Xeon).", "Together these used 5.1 vCPU-minutes."]}}